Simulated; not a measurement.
{"formula": "Au3PoO6", "space_group": "C2/m", "property": "magnetic ground state among collinear orders", "method": {"name": "r²SCAN", "program": "dft", "known_error": "On insulators without a U in our tests, it told rightly whether a magnet has a net moment or is an antiferromagnet in 124 of 135, missed measured ordered moments by 0.4 μB on average, and gave an order to 9 of 22 that really have none."}, "notes": ["The moments are spins alone, and a site's is that within a sphere whose radius is about 0.4 of its atom's shortest bond.", "A label such as Au1 counts that element's sites, in the structure's order.", "The values with spin–orbit coupling rest on a further run, with no atom moved and the spins started along c. All the others leave it out.", "Nearly all the compounds of Po from which the hull is built are copies of like elements' compounds, so a missing competing phase is likelier than usual.", "The ground state's two gaps alone don't show whether spin–orbit coupling has inverted the bands.", "Without spin–orbit coupling, the gap in r²SCAN of a compound of Pb, Bi or Po can be far wider than the real one, as it is in PbTe and Bi₂Te₃.", "With spin–orbit coupling a gap in r²SCAN is usually too narrow, unless the bands are inverted, so it needn't be nearer the real one than the gap without."], "caution": "Some of these results are doubtful; see the notes after them.", "structure": {"cell": {"a": 9.598, "b": 6.894, "c": 4.495, "beta": 89.95}, "sites": [["Au", "2a", 0, 0, 0], ["Au", "4f", 0.25, 0.25, 0.5], ["Po", "2b", 0, 0.5, 0], ["O", "4i", 0.3386, 0, 0.3703], ["O", "8j", 0.1036, 0.2364, 0.1848]], "relaxed_in": "r²SCAN", "starting_structure": "a guess, made by putting other elements into another crystal's structure, with its cell estimated from like compounds, by learned potentials and a fit to DFT's volumes"}, "values": {"magnetic_order": "antiferromagnetic", "kind_of_order_is_decided_in_this_method": true, "net_moment_μB_per_formula_unit": 0.0, "site_moments_μB": {"Au1": [0.23, -0.23], "O2": [0.03, -0.03]}, "with_spin_orbit": {"sizes_of_spin_moments_μB": {"Au": {"from": 0.0, "to": 0.19}}}, "without_it_on_the_same_k_points": {"sizes_of_spin_moments_μB": {"Au": {"from": 0.0, "to": 0.23}}}, "list_of_orders": [{"order": "the ground state's order (spins opposed in all of the Au1–Au1 pairs at 4.50 Å and half at 5.91 Å)", "energy_meV_per_magnetic_atom": -12.6}, {"order": "no moments", "energy_meV_per_magnetic_atom": 0}]}, "ground_state": {"method": "r²SCAN", "program": "dft", "energy_above_hull_meV_per_atom": 52}, "notes_on_the_results": {"notes": ["By their coarse meshes of k-points, the list's energies can be several meV off.", "The crystal's relaxation moved far from the starting structure.", "Spins are opposed in all of the Au1–Au1 pairs at 4.50 Å and in half at 5.91 Å. The spins form alternating (111) layers, 3.5 Å apart.", "This is the lowest state found from 12 collinear starts. The list's distances and energies, per magnetic atom, are from rougher runs with fewer k-points, on the structure relaxed from parallel spins. With the two compared states relaxed and with the full k-points, this state lies 14.1 meV per magnetic atom below the state without moments. The atoms that count as magnetic here are 1/3 of the Au."]}}